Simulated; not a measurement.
{"formula": "RbLaCl4", "space_group": "Pnma", "property": "electric field gradients and quadrupole couplings", "method": {"name": "r²SCAN+rVV10", "program": "dft", "known_error": "In our tests on 74 crystals, 83 quadrupole couplings of various elements lay typically 10% from the measured ones, and within 25% four times in five, though small ones can be far off."}, "notes": ["The gradients are for atoms at rest. Vzz is the tensor's principal value of largest size. A coupling is the size of eQVzz/h, for the isotope's tabulated quadrupole moment Q (Stone, IAEA, INDC(NDS)-0833, 2021). A site's number counts its element's sites in the structure's order.", "The remaining notes are on the crystal's structure and ground state.", "The gap of a halide in r²SCAN+rVV10 is typically 25 to 35% too narrow, by our tests."], "caution": "Some of these results are doubtful; see the notes after them.", "structure": {"cell": {"a": 7.739, "b": 4.404, "c": 19.226}, "sites": [["Rb", "4c", 0.2241, 0.25, 0.2024], ["La", "4c", 0.2501, 0.25, 0.9401], ["Cl", "4c", 0.008, 0.25, 0.0619], ["Cl", "4c", 0.0881, 0.25, 0.8045], ["Cl", "4c", 0.1006, 0.25, 0.3637], ["Cl", "4c", 0.1422, 0.25, 0.54]], "relaxed_in": "r²SCAN+rVV10", "starting_structure": "a calculated one from the Alexandria database"}, "values": {"sites": {"Rb": {"Vzz_1e21_V_per_m2": -2.69, "asymmetry": 0.8, "isotope": "87Rb", "quadrupole_coupling_size_MHz": 8.7, "highest_NQR_line_MHz": 4.79}, "La": {"Vzz_1e21_V_per_m2": -3.03, "asymmetry": 0.83, "isotope": "139La", "quadrupole_coupling_size_MHz": 15.1, "highest_NQR_line_MHz": 3.0}, "Cl1": {"Vzz_1e21_V_per_m2": -4.38, "asymmetry": 0.77, "Vzz_axis": "at 77° to its shortest bond (to La)", "isotope": "35Cl", "quadrupole_coupling_size_MHz": 8.65, "highest_NQR_line_MHz": 4.74}, "Cl2": {"Vzz_1e21_V_per_m2": 4.83, "asymmetry": 0.37, "Vzz_axis": "towards a neighbouring La", "isotope": "35Cl", "quadrupole_coupling_size_MHz": 9.55, "highest_NQR_line_MHz": 4.88}, "Cl3": {"Vzz_1e21_V_per_m2": -6.31, "asymmetry": 0.19, "Vzz_axis": "at 89° to its shortest bond (to La)", "isotope": "35Cl", "quadrupole_coupling_size_MHz": 12.5, "highest_NQR_line_MHz": 6.27}, "Cl4": {"Vzz_1e21_V_per_m2": -3.14, "asymmetry": 0.52, "Vzz_axis": "at 72° to its shortest bond (to La)", "isotope": "35Cl", "quadrupole_coupling_size_MHz": 6.21, "highest_NQR_line_MHz": 3.24}}}, "ground_state": {"method": "r²SCAN+rVV10", "program": "dft", "energy_above_hull_meV_per_atom": 0, "magnetic_order": "none"}, "notes_on_the_results": {"notes": ["By Löwdin's projections, Cl1's p orbital along the axis of Vzz holds 1.88 electrons, and the two across it 1.79 each on average; Cl2's p orbital along the axis of Vzz holds 1.81 electrons, and the two across it 1.92 each on average; Cl3's p orbital along the axis of Vzz holds 1.91 electrons, and the two across it 1.80 each on average. These counts move charge from anions to cations, so they compare only between sites with like neighbours, and to about 0.03 electron. In our tests an imbalance of under 0.2 electron followed the gradient poorly.", "Where the asymmetry is near 1, Vzz's sign and axis say little."]}, "run_times": {"this_property": ["r²SCAN+rVV10 single point with electric field gradients (24 atoms, 56 k-points): 16 s on 16 vCPUs (Intel Xeon).", "r²SCAN+rVV10 single point (24 atoms, 56 k-points): 24 s on 16 vCPUs (Intel Xeon).", "Together these used 11 vCPU-minutes."]}}